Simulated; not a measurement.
{"material": "amorphous SiO₂/largely crystalline HfO₂ with an oxide layer of 50% Ag and 50% V", "family": "dipole layers between amorphous silica and largely crystalline hafnia", "design": {"dopant": "Ag", "codopant": "V", "share": 50}, "added_cations_1e14_per_cm2": {"Ag": 3.63, "V": 3.63}, "method": "Learned potentials made this structure. NEP89 quenched the two films, and PET-MAD relaxed them, and then, with every mass set to 25 u, melted the middle of the stack at 5000 K, held it at 3200 K for 4.5 ps, cooled it to 1400 K in 9 ps and then to 100 K, and relaxed it. r²SCAN at 500 eV (PAW, Γ point, dipole correction) then relaxed it for up to 12 steps, towards 0.12 eV/Å. Atoms tagged 0 stayed where the potentials put them, and those tagged 2 moved as one body. The undoped stacks' and crystalline oxides' values were calculated beforehand in the DFT code, with the same PAW files. A threshold shift is the vacuum step of a blank, which is the same stack with a layer of HfO₂, less this stack's.", "check_against_measurements": "This method missed its check: for six elements, differences between mean shifts were 0.32 V off, where 0.25 was allowed and predicting no change gives 0.44. That supports a large change's direction, and not its size. The other quantities are unchecked. No measured shift was compared for Ag. No measured shift was compared for V.", "limits": "There is no silicon channel, gate metal or fixed charge, and the layer was put at the interface by hand. The potentials have no explicit long-range electrostatics. PET-MAD's energies favour large dipoles more than r²SCAN's do, so it probably exaggerates differences between layers. The slab's free faces can set its gap. The melt's height is fixed by an assumed volume for each oxide, which the added thickness mostly repeats.", "note": "This is one small glass. Its step scatters from glass to glass by 0.6 to 1.2 V, depending on the layer, so only the mean of many is a prediction. A state's shares are as the DFT code divides it among the atoms, and another division would give other shares.", "zero_of_the_shifts": "The blank only adds HfO₂ to HfO₂, which should shift nothing, yet its vacuum step lies 0.26 ± 0.05 V from that of the stack with no layer, for an unknown cause. So the zero of these shifts is unsure by about that much, and those from the blank were mostly more negative than the measured ones.", "threshold_shift_of_all_cells_V": {"mean": -0.588, "standard_error": 0.077, "cells": 123, "mean_from_the_stack_with_no_layer": -0.32}, "r2SCAN": {"vacuum_step_hafnia_less_silica_eV": -1.138, "slab_gap_eV": 2.447, "highest_filled_state_shares": {"O": 0.42, "Si": 0.0, "Hf": 0.0, "V": 0.03, "Ag": 0.54}, "lowest_empty_state_shares": {"O": 0.26, "Si": 0.01, "Hf": 0.02, "V": 0.65, "Ag": 0.06}, "threshold_shift_V": -0.324, "largest_force_left_eV_per_angstrom": 0.36, "dopants": {"Ag": {"effective_coordination_number": 3.34, "oxygen_bond_angstrom": 2.335, "share_of_its_oxygens_on_Si": 0.23, "share_of_its_oxygens_on_Hf": 0.46}, "V": {"effective_coordination_number": 3.68, "oxygen_bond_angstrom": 1.707, "share_of_its_oxygens_on_Si": 0.25, "share_of_its_oxygens_on_Hf": 0.44}}, "Si_O_Si_bridges": 46, "oxygens_on_one_Si": 4, "O_O_bonds": 0}, "structure_from_the_learned_potentials": {"cell_angstrom": [10.5, 10.5, 29.0], "elements": "O Si O O O O O O O O O O O Si Si Si O O Si Si O O O O Si Si O Si Si O Si O Si O O O O Si O Si Si O O O Si O O O O O Si O O O O O O O Si O Si O Si O O Si Si Si Si O O O Hf O O Hf Hf O O O O O O O O O O O O Hf O O O Hf O Hf O O O O O O Hf O Hf O O Hf Hf Hf O O Hf O O O Hf Hf O O O O Hf O Hf Hf O Hf O Hf O Hf O O Hf Hf O O O Hf O O O Hf O V Ag O Ag O Ag O O O O O V V O O O V O Ag", "tags": "01100111000100001100110111110001100100111000001010010110000111100011001111121122222111212221111211212221112211212222112211212122112221122211121211111111111111111111", "positions_angstrom": [[9.02, 7.674, 5.976], [7.77, 7.912, 11.971], [3.014, 7.588, 10.833], [6.569, 7.898, 8.586], [5.704, 0.952, 7.628], [2.769, 9.247, 12.726], [8.973, 7.512, 12.99], [2.511, 1.767, 9.649], [7.184, 9.766, 6.038], [5.627, 4.313, 5.41], [6.888, 3.154, 7.295], [1.248, 3.339, 11.423], [9.786, 10.264, 5.936], [10.114, 6.482, 6.314], [3.222, 9.884, 6.256], [6.782, 3.162, 5.667], [8.331, 4.966, 13.198], [1.782, 10.494, 14.727], [4.653, 4.762, 6.676], [9.652, 3.538, 5.951], [6.749, 6.633, 11.953], [2.121, 5.336, 10.161], [3.261, 10.345, 7.808], [5.798, 2.779, 9.677], [6.75, 5.284, 12.894], [3.152, 6.505, 9.647], [2.091, 9.815, 10.083], [9.595, 6.009, 13.281], [9.175, 4.836, 8.573], [6.327, 1.685, 5.176], [5.993, 0.391, 6.104], [6.973, 10.199, 9.86], [3.142, 9.142, 11.128], [0.166, 2.249, 5.809], [3.303, 5.57, 6.251], [0.247, 5.676, 12.167], [5.41, 5.811, 7.642], [2.508, 6.942, 6.668], [4.627, 9.794, 10.984], [5.504, 2.768, 11.281], [7.696, 8.889, 9.239], [2.224, 7.022, 8.261], [3.272, 8.268, 6.176], [9.987, 6.098, 7.906], [8.67, 9.215, 6.467], [1.891, 0.118, 5.635], [8.394, 8.082, 10.47], [4.352, 3.371, 7.512], [6.127, 1.338, 11.783], [10.084, 5.055, 5.504], [0.534, 0.724, 6.338], [9.963, 4.544, 9.953], [1.067, 7.062, 5.957], [2.088, 1.141, 12.266], [6.176, 4.022, 12.056], [8.748, 9.251, 8.088], [8.274, 3.358, 5.095], [9.363, 3.619, 7.534], [5.638, 2.512, 8.101], [3.916, 2.889, 11.529], [6.148, 10.299, 11.267], [5.367, 8.337, 14.18], [0.773, 4.784, 10.897], [4.597, 10.316, 5.536], [0.81, 0.624, 7.968], [6.348, 6.304, 8.842], [2.447, 2.295, 11.194], [2.711, 0.236, 13.447], [2.168, 0.381, 8.858], [7.698, 5.417, 8.837], [6.983, 9.311, 12.278], [4.825, 6.23, 9.801], [0.1, 7.692, 18.293], [6.217, 2.726, 14.961], [7.191, 8.899, 20.212], [1.981, 0.779, 23.472], [1.926, 10.087, 19.779], [1.154, 6.119, 17.317], [3.73, 7.178, 23.904], [3.73, 9.985, 23.845], [7.229, 9.987, 23.853], [7.232, 1.928, 23.903], [3.73, 4.735, 23.85], [5.626, 1.243, 18.386], [7.182, 3.685, 20.301], [3.492, 6.121, 19.543], [8.97, 4.782, 21.896], [8.896, 8.991, 18.254], [8.979, 7.503, 22.089], [8.98, 0.781, 23.475], [5.479, 10.03, 21.891], [8.866, 1.243, 18.196], [8.828, 3.736, 18.291], [5.488, 10.268, 19.789], [3.802, 8.891, 20.239], [1.981, 6.03, 23.477], [7.261, 6.194, 20.06], [2.036, 3.358, 18.407], [8.969, 10.03, 21.891], [5.504, 8.963, 18.268], [7.228, 4.738, 23.858], [5.479, 4.782, 21.896], [5.482, 0.78, 23.476], [0.27, 3.568, 16.418], [5.484, 5.077, 19.784], [2.055, 8.615, 18.363], [3.73, 1.926, 23.903], [0.231, 3.366, 22.377], [0.077, 2.488, 18.29], [1.928, 4.852, 19.786], [1.978, 4.777, 21.894], [1.065, 0.812, 17.336], [3.732, 8.615, 22.374], [1.981, 2.251, 22.085], [5.48, 7.503, 22.091], [1.978, 10.026, 21.89], [3.915, 7.7, 18.311], [9.012, 5.123, 19.752], [0.228, 9.985, 23.842], [0.231, 7.178, 23.903], [5.608, 3.741, 18.237], [0.158, 8.857, 20.167], [0.231, 8.615, 22.373], [0.142, 3.624, 20.162], [7.23, 3.371, 22.38], [9.025, 10.33, 19.762], [7.232, 7.179, 23.905], [3.731, 3.366, 22.376], [7.296, 0.921, 20.2], [7.261, 2.366, 18.785], [0.232, 1.926, 23.902], [8.979, 6.032, 23.48], [5.483, 2.253, 22.091], [5.585, 6.417, 18.26], [7.236, 7.633, 18.533], [5.481, 6.031, 23.481], [8.98, 2.254, 22.089], [0.229, 4.736, 23.848], [5.847, 0.218, 15.874], [3.921, 2.461, 18.39], [3.838, 3.66, 20.23], [1.98, 7.5, 22.087], [0.355, 6.167, 19.799], [7.23, 8.62, 22.377], [0.345, 0.913, 19.789], [0.823, 5.126, 15.917], [2.618, 7.316, 14.34], [3.891, 2.105, 16.419], [6.646, 4.596, 16.332], [0.289, 8.762, 16.407], [8.243, 2.136, 15.182], [6.921, 7.617, 16.283], [10.156, 5.935, 14.788], [3.472, 0.856, 19.539], [4.125, 0.872, 13.854], [4.06, 7.32, 16.262], [0.546, 10.383, 15.988], [5.05, 1.494, 15.274], [5.983, 5.67, 14.3], [9.629, 0.528, 15.375], [8.915, 6.476, 18.162], [5.556, 7.225, 15.296], [2.192, 5.097, 15.03], [7.856, 9.71, 15.978]]}, "structure_after_r2SCAN": {"cell_angstrom": [10.5, 10.5, 29.0], "elements": "O Si O O O O O O O O O O O Si Si Si O O Si Si O O O O Si Si O Si Si O Si O Si O O O O Si O Si Si O O O Si O O O O O Si O O O O O O O Si O Si O Si O O Si Si Si Si O O O Hf O O Hf Hf O O O O O O O O O O O O Hf O O O Hf O Hf O O O O O O Hf O Hf O O Hf Hf Hf O O Hf O O O Hf Hf O O O O Hf O Hf Hf O Hf O Hf O Hf O O Hf Hf O O O Hf O O O Hf O V Ag O Ag O Ag O O O O O V V O O O V O Ag", "tags": "01100111000100001100110111110001100100111000001010010110000111100011001111121122222111212221111211212221112211212222112211212122112221122211121211111111111111111111", "positions_angstrom": [[9.02, 7.674, 5.976], [7.821, 7.884, 11.928], [2.988, 7.542, 10.802], [6.569, 7.898, 8.586], [5.704, 0.952, 7.628], [2.652, 9.21, 12.649], [9.008, 7.489, 12.975], [2.531, 1.76, 9.648], [7.184, 9.766, 6.038], [5.627, 4.313, 5.41], [6.888, 3.154, 7.295], [1.267, 3.348, 11.414], [9.786, 10.264, 5.936], [10.114, 6.482, 6.314], [3.222, 9.884, 6.256], [6.782, 3.162, 5.667], [8.391, 4.945, 13.163], [1.822, 10.488, 14.696], [4.653, 4.762, 6.676], [9.652, 3.538, 5.951], [6.848, 6.567, 11.833], [2.159, 5.27, 10.078], [3.261, 10.345, 7.808], [5.79, 2.753, 9.668], [6.814, 5.228, 12.78], [3.166, 6.477, 9.619], [2.082, 9.795, 10.053], [9.66, 5.988, 13.196], [9.175, 4.836, 8.573], [6.327, 1.685, 5.176], [5.993, 0.391, 6.104], [6.959, 10.17, 9.856], [3.113, 9.09, 11.093], [0.166, 2.249, 5.809], [3.303, 5.57, 6.251], [0.276, 5.719, 12.044], [5.41, 5.811, 7.642], [2.508, 6.942, 6.668], [4.612, 9.721, 10.968], [5.515, 2.706, 11.266], [7.703, 8.881, 9.235], [2.224, 7.022, 8.261], [3.272, 8.268, 6.176], [9.987, 6.098, 7.906], [8.67, 9.215, 6.467], [1.891, 0.118, 5.635], [8.449, 8.084, 10.441], [4.352, 3.371, 7.512], [6.118, 1.275, 11.753], [10.084, 5.055, 5.504], [0.534, 0.724, 6.338], [9.975, 4.507, 9.928], [1.067, 7.062, 5.957], [2.027, 1.149, 12.242], [6.273, 3.94, 11.98], [8.748, 9.251, 8.088], [8.274, 3.358, 5.095], [9.363, 3.619, 7.534], [5.638, 2.512, 8.101], [3.933, 2.863, 11.542], [6.128, 10.235, 11.258], [5.185, 8.154, 13.819], [0.807, 4.77, 10.829], [4.597, 10.316, 5.536], [0.81, 0.624, 7.968], [6.348, 6.304, 8.842], [2.457, 2.292, 11.191], [2.684, 0.183, 13.352], [2.168, 0.381, 8.858], [7.698, 5.417, 8.837], [7.002, 9.256, 12.256], [4.835, 6.216, 9.796], [-0.063, 7.486, 18.016], [6.409, 2.282, 14.865], [7.052, 8.755, 19.834], [1.807, 0.643, 23.104], [1.729, 9.955, 19.366], [1.129, 5.716, 17.245], [3.556, 7.042, 23.536], [3.556, 9.849, 23.476], [7.054, 9.85, 23.484], [7.058, 1.792, 23.534], [3.556, 4.599, 23.481], [5.457, 1.079, 18.05], [7.01, 3.542, 19.934], [3.36, 5.964, 19.258], [8.796, 4.646, 21.528], [8.779, 8.789, 17.884], [8.805, 7.367, 21.72], [8.805, 0.645, 23.106], [5.305, 9.894, 21.522], [8.701, 1.03, 17.871], [8.701, 3.521, 17.998], [5.3, 10.115, 19.435], [3.607, 8.752, 19.87], [1.806, 5.894, 23.108], [7.084, 6.052, 19.675], [1.841, 3.139, 18.032], [8.795, 9.894, 21.522], [5.334, 8.784, 17.955], [7.054, 4.601, 23.49], [5.305, 4.645, 21.527], [5.307, 0.644, 23.108], [0.016, 3.232, 16.068], [5.303, 4.924, 19.421], [1.876, 8.376, 18.041], [3.556, 1.79, 23.534], [0.057, 3.23, 22.008], [-0.09, 2.249, 18.101], [1.74, 4.731, 19.358], [1.804, 4.641, 21.526], [0.971, 0.428, 17.324], [3.558, 8.479, 22.005], [1.807, 2.115, 21.716], [5.306, 7.366, 21.723], [1.804, 9.89, 21.521], [3.752, 7.532, 18.01], [8.819, 4.962, 19.407], [0.054, 9.849, 23.474], [0.057, 7.042, 23.534], [5.429, 3.567, 17.899], [-0.01, 8.709, 19.794], [0.057, 8.478, 22.004], [0.007, 3.488, 19.816], [7.056, 3.235, 22.011], [8.818, 10.136, 19.419], [7.058, 7.043, 23.536], [3.557, 3.23, 22.008], [7.113, 0.773, 19.865], [7.094, 2.186, 18.447], [0.058, 1.79, 23.533], [8.805, 5.896, 23.111], [5.308, 2.117, 21.722], [5.416, 6.24, 17.864], [7.08, 7.47, 18.144], [5.307, 5.895, 23.112], [8.806, 2.118, 21.72], [0.055, 4.6, 23.479], [5.667, -0.17, 15.684], [3.751, 2.293, 18.055], [3.653, 3.51, 19.846], [1.806, 7.364, 21.718], [0.139, 6.034, 19.546], [7.056, 8.484, 22.008], [0.111, 0.779, 19.605], [0.821, 4.758, 15.774], [1.988, 7.44, 14.623], [3.834, 1.918, 16.089], [6.307, 4.336, 15.985], [0.27, 8.479, 16.044], [8.546, 2.572, 15.209], [6.758, 7.589, 15.942], [10.384, 5.851, 14.633], [3.31, 0.699, 19.214], [4.167, 0.722, 13.622], [3.847, 7.224, 15.936], [0.501, 10.158, 15.82], [5.078, 1.215, 15.089], [5.938, 5.561, 14.117], [9.629, 0.346, 15.207], [8.768, 6.273, 17.786], [5.379, 7.137, 15.013], [2.221, 4.5, 15.045], [7.79, 9.654, 15.546]]}, "run_times": ["melt and quench of 2 cells with the learned potential PET-MAD, 64 runs (164 atoms): 2,254 to 5,257 s each on 4 vCPUs (AMD EPYC, Intel Xeon).", "r²SCAN relaxation, 126 runs (164 atoms): 85 to 1,202 s each on 16 vCPUs (AMD EPYC, Intel Xeon).", "HSE06 single point, 4 runs (164 atoms): 884 to 1,703 s each on 16 vCPUs (Intel Xeon)."]}